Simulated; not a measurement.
{"series": "Si2H6* → SiH3SiH2* + H* on NbSi₂(10-12)", "what_changes": "the layer that covers the face", "about": "These values are gathered from the members' own records, and the series may have further members that aren't given here. A pair of members is compared in the methods that have both. The methods disagree on it if two put it in opposite orders, each by more than any stated margin, and it's otherwise too close to tell if one is within that margin. Signs are counted likewise. A percentage is null where the mean size is within the margin. Agreement between methods doesn't show that they're right.", "quantities": [{"quantity": "the top above the free molecule, in eV", "methods_and_checks": ["Plane-wave PAW DFT. rev-vdW-DF2 made the structures and vibrations, from starts that learned potentials proposed, and r²SCAN+rVV10, optB88-vdW and RPBE are single points on those structures. optB88-vdW is close kin to rev-vdW-DF2, so their agreement shows little. RPBE has no dispersion, so it binds large fragments too weakly, to the slab and to each other. A star marks what is adsorbed. Energies are electronic, with no zero-point energy unless they say so. PET-MAD ran with D3 dispersion. A covered cell keeps its whole layer, and no barrier to getting through that is counted. Against 15 barriers of small molecules on Ru, Rh, Ir and NiAl, derived from measurements (three are those of functionals that match molecular beams, one of them RPBE), the mean absolute error was 0.41 eV (46% of the mean size) in rev-vdW-DF2, 0.50 (55%) in r²SCAN+rVV10, 0.35 (39%) in optB88-vdW and 0.16 (18%) in RPBE. On average rev-vdW-DF2 put the 7 from the gas 0.56 eV (77%) too low, the 5 splittings on the surface 0.29 eV (31%) too low and the 3 recombinations 0.28 eV (22%) too high. In rev-vdW-DF2, 29 differences between them of over 0.2 eV (0.87 on average) were 58% off, and 86% had the right sign. So rev-vdW-DF2 missed our pass mark (0.2 eV and 25%, with differences under 50% off and 85% right in sign). RPBE met it. Trends between faces are barely tested. No measured case had a halogen, a precursor or a large ligand, or was on Mo or a silicide. That check is of clean faces. Among spectators only two values were checked, water's binding among O on Ru and CO's barrier to burning among O on Rh (with 0.44 of a layer, against the measured 0.5), and the mean absolute error was 0.18 eV (20% of the mean size) in rev-vdW-DF2, 0.33 (37%) in r²SCAN+rVV10, 0.18 (21%) in optB88-vdW and 0.27 (30%) in RPBE. These are too few for a pass."], "members": [{"member": "none", "rev-vdW-DF2": -0.98, "r²SCAN+rVV10": -1.0, "optB88-vdW": -0.81, "RPBE": -0.13}, {"member": "N(CH3)2*, 6 in the cell, or 3.9 a nm²", "note": "Its own record lists doubts. ", "rev-vdW-DF2": -0.31, "r²SCAN+rVV10": -0.39, "optB88-vdW": -0.2, "RPBE": 1.04}, {"member": "I*, 8 in the cell, or 5.2 a nm²", "note": "On the lowest proposed path DFT found no saddle, and its start relaxed straight to the products. Its own record lists doubts. ", "rev-vdW-DF2": -0.47, "r²SCAN+rVV10": -0.47, "optB88-vdW": -0.44, "RPBE": 0.49}, {"member": "Br*, 10 in the cell, or 6.5 a nm²", "note": "The reactants are still whole on both sides of this saddle, so it only changes how they're bound. Its own record lists doubts.", "rev-vdW-DF2": 0.23, "r²SCAN+rVV10": 0.37, "optB88-vdW": 0.36, "RPBE": 1.34}, {"member": "CH3*, 12 in the cell, or 7.8 a nm²", "note": "On the lowest proposed path DFT couldn't converge this step's saddle, so the barrier is only an estimate, which may be too high or too low. Its own record lists doubts. ", "rev-vdW-DF2": -0.1, "r²SCAN+rVV10": -0.2, "optB88-vdW": 0.01, "RPBE": 1.07}, {"member": "CH3O*, 12 in the cell, or 7.8 a nm²", "note": "On the lowest proposed path DFT found no saddle, and its start relaxed straight to the products. Its own record lists doubts.", "rev-vdW-DF2": 0.85, "r²SCAN+rVV10": 0.86, "optB88-vdW": 0.91, "RPBE": 2.21}, {"member": "Cl*, 14 in the cell, or 9.1 a nm²", "note": "On the lowest proposed path DFT found no saddle, and its start relaxed straight to the products. Its own record lists doubts. ", "r²SCAN+rVV10": 0.73, "optB88-vdW": 0.72, "RPBE": 2.01}, {"member": "Si*, 21 in the cell, or 13.7 a nm²", "note": "Its own record lists doubts. ", "rev-vdW-DF2": 0.16, "r²SCAN+rVV10": 0.14, "optB88-vdW": 0.2, "RPBE": 1.03}, {"member": "F*, 25 in the cell, or 16.3 a nm²", "note": "Its own record lists doubts. ", "rev-vdW-DF2": 1.25, "r²SCAN+rVV10": 1.35, "optB88-vdW": 1.27, "RPBE": 2.05}]}]}